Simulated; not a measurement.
{"formula": "Ti2CuZn", "space_group": "Fm-3m", "property": "a calculation that gave no result", "of": {"calculation": "magnetocrystalline anisotropy", "settings": {"functional": "r2SCAN", "self-consistent": false}}, "method": {"name": "magnetocrystalline anisotropy, for the crystal as relaxed in r²SCAN", "program": "dft"}, "notes": ["The remaining notes are on the crystal's structure and ground state.", "r²SCAN can give a metal moments that are too large, or that the real one lacks, and can choose the wrong order."], "structure": {"cell": {"a": 6.206}, "sites": [["Ti", "8c", 0.25, 0.25, 0.25], ["Cu", "4a", 0, 0, 0], ["Zn", "4b", 0.5, 0.5, 0.5]], "relaxed_in": "r²SCAN", "starting_structure": "a calculated one from the Alexandria database"}, "ground_state": {"method": "r²SCAN", "program": "dft", "energy_above_hull_meV_per_atom": 61, "magnetic_order": "ferromagnetic"}, "notes_on_the_results": {"notes": ["No orbital moments are given, since the spins' response to spin–orbit coupling could not be solved. By its cubic symmetry the crystal has no anisotropy of second order.", "The remaining notes are on the crystal's structure and ground state.", "The search of magnetic orders also led to another form, with space group I4/mmm and 14.80 Å³ per atom, which is 19 meV per atom lower, and which the energy above the hull doesn't count."]}, "run_times": {"this_calculation": ["r²SCAN single point with force-theorem magnetic anisotropy, stopped by an error (4 atoms, 9×9×9 k-mesh, spin-polarised): 11 s on 16 vCPUs (Intel Xeon)."]}}